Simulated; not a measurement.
{"formula": "Nd3Au3Bi4", "space_group": "I-43d", "property": "phonon spectrum", "method": {"name": "harmonic phonons by finite displacements in r²SCAN+rVV10", "program": "Our DFT code for the forces and phonopy 4.13 for the interpolation, with our own scripts for the force constants and sums", "known_error": "In our tests of r²SCAN on insulators without moments, the highest optical frequency at Γ, without any longitudinal shift, was typically 1.3% from the measured one (91 crystals) and the entropy at 298 K 1.2% (62), with nine in ten within about 6 and 4%, but one soft polar mode was 30% too low."}, "notes": ["The force constants are from frozen waves at 3 distinct wavevectors, on a superlattice that is at least 17 Å across.", "The LO–TO splitting is from Born charges and ε∞ found by perturbation theory in our DFT code with r²SCAN.", "The sums over the modes are given whether or not the crystal survives to each temperature, and leave out anharmonicity and thermal expansion.", "The sums also lack the part of the 4f electrons that are held in the core.", "An instability between the calculated wavevectors could be missed, as could a weak one to a uniform strain.", "The Debye temperature is that of a Debye spectrum with the same mean frequency, and can lie far from the usual one, which rests on the sound waves.", "The dispersion's lines are in the reciprocal axes of the conventional cell, and run from Γ up to the wave that doubles the primitive cell. A point with * is interpolated, which is least sure for the lowest branches, and can make a real mode imaginary. At ζ = 0 the longitudinal modes have their shift for that direction.", "The vibrations are calculated without spin–orbit coupling, which can shift them with such heavy atoms.", "Our tests of these vibrations against measurement had no crystal with a partly filled 4f shell in the core.", "The remaining notes are on the crystal's structure and ground state.", "Nd is calculated as trivalent, with its 4f electrons held in the core, so their moment and levels are left out. Its PAW file is pslibrary's, regenerated with an added f projector that was set by agreement with VASP.", "The ground state leaves out spin–orbit coupling, which may narrow or close its gap.", "Without spin–orbit coupling, the gap in r²SCAN+rVV10 of a compound of Pb, Bi or Po can be far wider than the real one, as it is in PbTe and Bi₂Te₃."], "caution": "The crystal's structure or ground state is in some doubt; see the notes after the results.", "structure": {"cell": {"a": 10.212}, "sites": [["Nd", "12a", 0.375, 0, 0.25], ["Au", "12b", 0.875, 0, 0.25], ["Bi", "16c", 0.0887, 0.0887, 0.0887]], "relaxed_in": "r²SCAN+rVV10", "starting_structure": "a calculated one from the Materials Project"}, "values": {"has_imaginary_modes": false, "highest_frequency_cm-1": 143, "optical_frequencies_at_gamma_cm-1": [46, 46, 46, 46, 46, 46, 50, 50, 50, 51, 60, 60, 60, 60, 60, 73, 74, 74, 74, 78, 78, 87, 87, 87, 92, 92, 92, 93, 93, 93, 105, 105, 105, 107, 107, 107, 108, 111, 111, 111, 111, 111, 119, 119, 119, 120, 120, 120, 121, 121, 121, 121, 139, 139, 139, 141, 141], "frequencies_at_zone_boundary_cm-1": {"N": [35, 35, 38, 38, 46, 46, 48, 48, 53, 53, 56, 56, 57, 57, 59, 59, 61, 61, 73, 73, 74, 74, 80, 80, 82, 82, 84, 84, 90, 90, 90, 90, 95, 95, 100, 100, 100, 100, 106, 106, 111, 111, 114, 114, 117, 117, 118, 118, 120, 120, 122, 122, 122, 122, 133, 133, 140, 140, 142, 142], "H": [42, 42, 42, 42, 50, 50, 50, 50, 50, 50, 55, 55, 64, 64, 64, 64, 64, 64, 67, 67, 79, 79, 79, 79, 79, 79, 87, 87, 87, 87, 93, 93, 93, 93, 93, 93, 101, 101, 101, 101, 101, 101, 117, 117, 117, 117, 117, 117, 119, 119, 119, 119, 119, 119, 140, 140, 140, 140, 140, 140]}, "dispersion_cm-1": {"(ζ, 0, 0)": {"ζ = 0": [0, 0, 0, 46, 46, 46, 46, 46, 46, 51, 51, 51, 51, 60, 60, 60, 60, 60, 73, 74, 74, 74, 78, 78, 87, 87, 87, 92, 92, 92, 93, 93, 93, 105, 105, 106, 107, 107, 107, 108, 111, 111, 111, 111, 117, 119, 119, 119, 120, 120, 120, 121, 121, 121, 121, 139, 139, 139, 141, 141], "ζ = 1/2*": [28, 28, 44, 44, 46, 47, 47, 49, 50, 53, 54, 55, 55, 58, 58, 59, 59, 60, 73, 74, 74, 76, 80, 83, 83, 83, 85, 85, 87, 88, 92, 92, 94, 99, 99, 102, 103, 104, 105, 105, 108, 111, 112, 115, 115, 118, 118, 118, 118, 120, 120, 121, 121, 121, 130, 139, 139, 139, 140, 143], "ζ = 1": [42, 42, 42, 42, 50, 50, 50, 50, 50, 50, 55, 55, 64, 64, 64, 64, 64, 64, 67, 67, 79, 79, 79, 79, 79, 79, 87, 87, 87, 87, 93, 93, 93, 93, 93, 93, 101, 101, 101, 101, 101, 101, 117, 117, 117, 117, 117, 117, 119, 119, 119, 119, 119, 119, 140, 140, 140, 140, 140, 140]}, "(ζ, ζ, 0)": {"ζ = 0": [0, 0, 0, 46, 46, 46, 46, 46, 46, 51, 51, 51, 51, 60, 60, 60, 60, 60, 73, 74, 74, 74, 78, 78, 87, 87, 87, 92, 92, 92, 93, 93, 93, 105, 105, 106, 107, 107, 107, 108, 111, 111, 111, 111, 117, 119, 119, 119, 120, 120, 120, 121, 121, 121, 121, 139, 139, 139, 141, 141], "ζ = 1/4*": [19, 21, 37, 44, 44, 45, 46, 48, 48, 52, 53, 53, 55, 57, 58, 58, 59, 60, 73, 75, 75, 75, 79, 80, 84, 85, 86, 87, 88, 89, 93, 94, 95, 101, 101, 102, 105, 105, 107, 108, 111, 112, 112, 113, 116, 117, 118, 118, 120, 120, 120, 120, 121, 122, 127, 138, 139, 139, 141, 142], "ζ = 1/2": [35, 35, 38, 38, 46, 46, 48, 48, 53, 53, 56, 56, 57, 57, 59, 59, 61, 61, 73, 73, 74, 74, 80, 80, 82, 82, 84, 84, 90, 90, 90, 90, 95, 95, 100, 100, 100, 100, 106, 106, 111, 111, 114, 114, 117, 117, 118, 118, 120, 120, 122, 122, 122, 122, 133, 133, 140, 140, 142, 142]}, "(ζ, ζ, ζ)": {"ζ = 0": [0, 0, 0, 46, 46, 46, 46, 46, 46, 51, 51, 51, 51, 60, 60, 60, 60, 60, 73, 74, 74, 74, 78, 78, 87, 87, 87, 92, 92, 92, 93, 93, 93, 105, 105, 106, 107, 107, 107, 108, 111, 111, 111, 111, 117, 119, 119, 119, 120, 120, 120, 121, 121, 121, 121, 139, 139, 139, 141, 141], "ζ = 1/2*": [39, 39, 41, 41, 41, 41, 45, 45, 53, 53, 53, 53, 58, 58, 60, 60, 60, 60, 77, 77, 78, 78, 78, 78, 82, 82, 82, 82, 90, 90, 93, 93, 97, 97, 97, 97, 100, 100, 100, 100, 113, 113, 116, 116, 116, 116, 117, 117, 121, 121, 121, 121, 123, 123, 136, 136, 136, 136, 142, 142], "ζ = 1": [42, 42, 42, 42, 50, 50, 50, 50, 50, 50, 55, 55, 64, 64, 64, 64, 64, 64, 67, 67, 79, 79, 79, 79, 79, 79, 87, 87, 87, 87, 93, 93, 93, 93, 93, 93, 101, 101, 101, 101, 101, 101, 117, 117, 117, 117, 117, 117, 119, 119, 119, 119, 119, 119, 140, 140, 140, 140, 140, 140]}}, "density_of_states": {"bin_width_cm-1": 10, "percent_of_modes": [0, 0, 1, 3, 9, 14, 3, 9, 12, 10, 7, 15, 8, 6, 4]}, "mean_frequency_cm-1": 89, "mean_frequency_by_element_cm-1": {"Nd": 95, "Au": 84, "Bi": 88}, "debye_temperature_of_the_mean_frequency_K": 170, "widest_gap_cm-1": 0, "zero_point_energy_meV_per_atom": 16.5, "vibrational_free_energy_meV_per_atom": {"50 K": 15, "100 K": 6, "200 K": -26, "298 K": -70, "600 K": -251, "1000 K": -551}, "vibrational_entropy_J_per_K_mol_atoms": {"50 K": 9.5, "100 K": 22.4, "200 K": 38.4, "298 K": 48.1, "600 K": 65.4, "1000 K": 78.1}, "isochoric_heat_capacity_J_per_K_mol_atoms": {"50 K": 14.9, "100 K": 21.6, "200 K": 24.0, "298 K": 24.5, "600 K": 24.8, "1000 K": 24.9}, "isochoric_specific_heat_at_298_K_J_per_g_K": 0.132, "mean_on_site_force_constant_N_per_m": {"Nd": 82, "Au": 97, "Bi": 105}, "rms_displacement_along_one_axis_at_298_K_Å": {"Nd": 0.093, "Au": 0.1, "Bi": 0.087}, "rms_displacement_along_one_axis_at_0_K_Å": {"Nd": 0.037, "Au": 0.036, "Bi": 0.033}}, "ground_state": {"method": "r²SCAN+rVV10", "program": "our DFT code", "energy_above_hull_meV_per_atom": 0, "magnetic_order_without_4f_moments": "none"}, "notes_on_the_results": {"notes": ["The optical frequencies at Γ are without the shift of the longitudinal modes, which takes none above the highest.", "The zone's boundary is listed only where a wave doubles the cell. The softest mode there has 40% of its kinetic energy on Au, 37% on Bi and 23% on Nd, and moves the atoms mostly across the wavevector. Au moves furthest.", "The spectrum has no gap wider than 6 cm⁻¹.", "The remaining notes are on the crystal's structure and ground state.", "A further run in VASP shows that spin–orbit coupling may open, close or invert a gap in the ground state."]}, "run_times": {"this_property": ["Our DFT code, r²SCAN+rVV10 single point (20 atoms, 128 k-points): 88 s on 4 vCPUs (AMD EPYC).", "Our DFT code, r²SCAN+rVV10 single point, 24 runs: from 81 s (20 atoms, 128 k-points) to 6.5 min (40 atoms, 64 k-points) on 16 vCPUs, summing to 70 min.", "Our DFT code, r²SCAN DFPT permittivity and Born charges with their ground state (20 atoms, 5×5×5 k-mesh, 10×10×10 k-mesh for the field's response in a reduced basis): 11 min on 16 vCPUs (AMD EPYC).", "phonopy, phonon spectrum and thermal properties from given force constants (20 atoms): 3 s on 4 vCPUs (AMD EPYC).", "phonopy, phonon density of states from given force constants (20 atoms): 2 s on 4 vCPUs (AMD EPYC).", "phonopy, phonon dispersion from given force constants (20 atoms): 2 s on 4 vCPUs (AMD EPYC).", "Together these used 22 vCPU-hours."]}}